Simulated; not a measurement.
{"series": "Exchange of hydroxide, oxide or water for Cl⁻, and a proton, to give Re(VII) with n × chloride, at a net charge of 0", "what_changes": "the number of ligands, n", "about": "These values are gathered from the members' own records, and the series may have further members that aren't given here. A pair of members is compared in the methods that have both. The methods disagree on it if two put it in opposite orders, each by more than any stated margin, and it's otherwise too close to tell if one is within that margin. Signs are counted likewise. A percentage is null where the mean size is within the margin. Agreement between methods doesn't show that they're right.", "quantities": [{"quantity": "log₁₀ K of exchange, with no outer waters", "methods_and_checks": ["Single points in def2-TZVPD and SMD water, with any CCSD(T) in a local approximation (DLPNO) and near its basis limit, on B3LYP-D4's structures and vibrations of the lowest forms that a learned potential proposed, at 25 °C. Each species' form was chosen by ωB97M-V, allowing for outer waters, and so needn't be its lowest without them, or in another method. We found too few measured constants of this sort to check it. As a rough guide, this is the check of our binding constants. Against 553 binding constants that were measured, or follow from measured constants, ωB97M-V's values with no outer waters were 9.3 powers of ten off on average (185% of their mean size), with a mean error of +9.3.", "The local approximation can err more for a metal's oxo ions than for other species. On seven such reactions it was within 0.04 eV of canonical CCSD(T) for four, and off by 1.0, 2.2 and 2.3 powers of ten for the rest, the last being for HMnO₄'s pKa with no outer waters, which it puts at −2.0 against the canonical −4.3 (about 50% off)."], "members": [{"member": "n = 1", "note": "[ReO₃(OH)(H₂O)] + Cl⁻ + H⁺ ⇌ [ReO₃Cl(H₂O)₂]. Its record lists a doubt.", "ωB97M-V": -1.0, "PBE0-D3(BJ)": 2.2, "r²SCAN-D4": 2.2, "LC-ωPBE-D3(BJ)": 2.0}, {"member": "n = 2", "note": "[ReO₃Cl(H₂O)₂] + Cl⁻ + H⁺ ⇌ [ReO₂Cl₂(OH)(H₂O)] + H₂O.", "ωB97M-V": -5.9, "PBE0-D3(BJ)": -2.7, "r²SCAN-D4": -4.4, "LC-ωPBE-D3(BJ)": -2.7, "CCSD(T)": -4.6}]}, {"quantity": "the product's shortest bond from the centre to that ligand, in Å", "methods_and_checks": ["B3LYP-D4 in C-PCM water, with no outer waters. Each species' form was chosen by ωB97M-V, allowing for outer waters, and so needn't be its lowest without them, or in another method."], "members": [{"member": "n = 1", "note": "In [ReO₃Cl(H₂O)₂].", "B3LYP-D4": 2.447}, {"member": "n = 2", "note": "In [ReO₂Cl₂(OH)(H₂O)].", "B3LYP-D4": 2.343}]}]}